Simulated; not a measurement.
{"formula": "Li2ZnGe", "space_group": "F-43m", "property": "the band gap in LAK, TASK, mTASK or HLE17, semilocal stand-ins for a hybrid", "method": {"name": "a meta-GGA made for gaps, starting from the crystal as relaxed in r²SCAN", "program": "VASP 6.6.1", "settings": {"functional": "LAK"}, "run_in": "LAK", "in_general": "Each meta-GGA is self-consistent on the ground state's structure and magnetic order, without spin–orbit coupling. In our tests against measured gaps, mean errors for s–p semiconductors and wide-gap insulators were: TASK +0.1 and −0.5 eV, mTASK +0.4 and +0.5, LAK −0.2 and −2.4, HLE17 −0.3 and −1.7, and r²SCAN −0.6 and −2.5. All were low for oxides with empty d shells, and TASK averaged −0.7 in oxides and fluorides. VASP gives the levels, and our own scripts find the band edges. Any check in GPAW calls Libxc through a wrapper of our own for LAK and HLE17, and makes some of its PAW files afresh."}, "structure": {"cell": {"a": 6.099}, "sites": [["Li", "4a", 0, 0, 0], ["Li", "4c", 0.25, 0.25, 0.25], ["Zn", "4b", 0.5, 0.5, 0.5], ["Ge", "4d", 0.75, 0.75, 0.75]], "relaxed_in": "r²SCAN", "starting_structure": "a measured one from the Crystallography Open Database"}, "values": {"band_gap_in_LAK_in_eV": 0.16, "excess_of_the_least_direct_gap_over_the_band_gap_in_LAK_in_eV": 1.02}, "notes_on_the_results": {"notes": ["Band gap in LAK, by VASP, on the structure that r²SCAN gave: 0.16 eV, indirect, from Γ to X. The least direct gap is 1.18 eV, at Γ.", "Band gap in r²SCAN itself, by our DFT code in the ground state: 0.29 eV, indirect, from Γ to X."]}, "run_times": {"this_calculation": ["VASP, LAK ground state and band-edge search (4 atoms, 7×7×7 k-mesh): 44 s on 16 vCPUs (AMD EPYC)."]}}